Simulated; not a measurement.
{"formula": "Zr2Ga", "space_group": "I4/mcm", "property": "electric field gradients and quadrupole couplings", "method": {"name": "r²SCAN", "program": "dft", "known_error": "In our tests on 74 crystals, 83 quadrupole couplings of various elements lay typically 10% from the measured ones, and within 25% four times in five, though small ones can be far off."}, "notes": ["The gradients are for atoms at rest. Vzz is the tensor's principal value of largest size. A coupling is the size of eQVzz/h, for the isotope's tabulated quadrupole moment Q (Stone, IAEA, INDC(NDS)-0833, 2021)."], "caution": "Some of these results are doubtful; see the notes after them.", "structure": {"cell": {"a": 6.689, "c": 5.457}, "sites": [["Zr", "8h", 0.154, 0.654, 0], ["Ga", "4a", 0, 0, 0.25]], "relaxed_in": "r²SCAN", "starting_structure": "a measured one from the Crystallography Open Database"}, "values": {"sites": {"Zr": {"Vzz_1e21_V_per_m2": 9.06, "asymmetry": 0.13, "isotope": "91Zr", "quadrupole_coupling_size_MHz": 38.6, "highest_NQR_line_MHz": 11.5}, "Ga": {"Vzz_1e21_V_per_m2": 7.48, "asymmetry": 0.0, "Vzz_axis": "along c (towards a neighbouring Ga)", "isotope": "69Ga", "quadrupole_coupling_size_MHz": 30.9, "highest_NQR_line_MHz": 15.5}}}, "ground_state": {"method": "r²SCAN", "program": "dft", "energy_above_hull_meV_per_atom": 0, "magnetic_order": "none"}, "notes_on_the_results": {"notes": ["By Löwdin's projections, Ga's p orbital along the axis of Vzz holds 0.73 electrons, and the two across it 0.97 each on average. These counts move charge from anions to cations, so they compare only between sites with like neighbours, and to about 0.03 electron. They can explain a change of tens of percent in a gradient, but no smaller one.", "At Zr, a coarser mesh of k-points may change the gradient by up to a quarter, or by 0.04 × 10²¹ V/m² where it is small.", "The remaining notes are on the crystal's structure and ground state.", "Learned potentials relaxed some other structures of this formula and put them higher, and DFT didn't calculate them, so one may still be lower."]}, "run_times": {"this_property": ["r²SCAN single point with electric field gradients (6 atoms, 15×15×15 k-mesh): 5 s on 16 vCPUs (AMD EPYC).", "r²SCAN single point with electric field gradients (6 atoms, 1,536 k-points): 10 s on 4 vCPUs (AMD EPYC).", "r²SCAN single point (6 atoms, 9×9×9 k-mesh): 17 s on 4 vCPUs (AMD EPYC).", "Together these used 3.1 vCPU-minutes."]}}